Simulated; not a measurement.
{"formula": "Cs2Mo3O9(SeO3)", "space_group": "P6_3", "property": "band gap", "method": {"name": "HSE06, without phonons or spin–orbit coupling, but for the values that name the coupling", "program": "dft", "known_error": "In our tests on 25 oxides of early transition metals to which it gave 2 to 4 eV, HSE06 missed the measured gap, mostly an edge of absorption, by 0.4 eV on average, and was usually too wide."}, "values": {"band_gap_eV": 3.8, "gap_type": "direct", "valence_top_at": "Γ", "conduction_bottom_at": "Γ", "least_direct_gap_eV": 3.8, "band_gap_with_spin_orbit_eV": 3.75}, "structure": {"cell": {"a": 7.328, "c": 12.542}, "sites": [["Cs", "2b", "1/3", "2/3", 0], ["Cs", "2b", "1/3", "2/3", 0.3682], ["Mo", "6c", 0.1353, 0.3389, 0.7019], ["Se", "2a", 0, 0, 0.4245], ["O", "6c", 0.089, 0.5471, 0.745], ["O", "6c", 0.1166, 0.8716, 0.8671], ["O", "6c", 0.1231, 0.2516, 0.1914], ["O", "6c", 0.2, 0.3991, 0.5705]], "relaxed_in": "r²SCAN", "starting_structure": "a calculated one from the Materials Project"}, "ground_state": {"method": "r²SCAN", "program": "dft", "energy_above_hull_meV_per_atom": 0, "band_gap_eV": 2.89, "magnetic_order": "none"}, "notes_on_the_results": {"notes": ["The conduction bands are as low at A, to within 0.01 eV.", "The gap with spin–orbit coupling is HSE06's, less the 0.05 eV that the coupling takes from the gap in r²SCAN on this structure."]}, "run_times": {"this_property": ["HSE06 single point with band energies (36 atoms, 32 k-points, bands at 2 k-points): 68 s on 32 vCPUs (AMD EPYC).", "r²SCAN+SOC single point with band energies (36 atoms, 32 k-points, with a search for the band edges over many further k-points): 2.1 min on 16 vCPUs (AMD EPYC).", "Together these used 69 vCPU-minutes.", "Of these, the runs added for a study of the band edges with spin–orbit coupling (methods run: r²SCAN+SOC) used 33 vCPU-minutes.", "A calculation may also rest on runs that weren't added for it."]}}